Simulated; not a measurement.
{"formula": "Cs2CuMnBr6", "space_group": "P4/nmm", "property": "electric field gradients and quadrupole couplings", "method": {"name": "r²SCAN+U+rVV10 (U = 1.7 eV on Mn)", "program": "dft", "known_error": "In our tests on 74 crystals, none a known magnet or with a U, 83 quadrupole couplings lay typically 10% from the measured ones, but small ones can be far off, and in four salts with nearly degenerate d orbitals Fe's Mössbauer splittings were mostly 1.6 to 3 times too large."}, "notes": ["The gradients are for atoms at rest. Vzz is the tensor's principal value of largest size. A coupling is the size of eQVzz/h, for the isotope's tabulated quadrupole moment Q (Stone, IAEA, INDC(NDS)-0833, 2021). A site's number counts its element's sites in the structure's order.", "The gradients are those of the magnetic state, whose order, uneven filling of the orbitals or slight distortion can give a site a gradient or an asymmetry that the structure's symmetry forbids. Where it makes a site's atoms differ, the largest is given. An NQR line leaves out the hyperfine field of that order, which would split it.", "The remaining notes are on the crystal's structure and ground state.", "r²SCAN binds monovalent Cu in halides too weakly against divalent Cu and the metal, by 0.3 to 0.5 eV for each Cu atom in our tests against measurement. So it makes the real CuCl, CuBr and CuI unstable, and halides with less Cu too stable.", "r²SCAN+U+rVV10 can choose the wrong magnetic order, or give one to a crystal that really has none."], "caution": "The crystal's structure or ground state is in some doubt; see the notes after the results.", "structure": {"origin_choice": 2, "cell": {"a": 7.369, "c": 11.035}, "sites": [["Cs", "2a", 0.75, 0.25, 0], ["Cs", "2b", 0.75, 0.25, 0.5], ["Cu", "2c", 0.25, 0.25, 0.2487], ["Mn", "2c", 0.25, 0.25, 0.7503], ["Br", "2c", 0.25, 0.25, 0.5213], ["Br", "2c", 0.25, 0.25, 0.9793], ["Br", "8j", 0.013, 0.013, 0.2499]], "relaxed_in": "r²SCAN+U+rVV10 (U = 1.7 eV on Mn)", "starting_structure": "a calculated one from the Alexandria database"}, "values": {"sites": {"Cs1": {"Vzz_1e21_V_per_m2": 0.69, "asymmetry": 0.0, "isotope": "133Cs", "quadrupole_coupling_size_MHz": 0.057, "highest_NQR_line_MHz": 0.012}, "Cs2": {"Vzz_1e21_V_per_m2": 0.74, "asymmetry": 0.0, "isotope": "133Cs", "quadrupole_coupling_size_MHz": 0.061, "highest_NQR_line_MHz": 0.013}, "Cu": {"Vzz_1e21_V_per_m2": -8.74, "asymmetry": 0.0, "Vzz_axis": "along c", "isotope": "63Cu", "quadrupole_coupling_size_MHz": 46.5, "highest_NQR_line_MHz": 23.2}, "Mn": {"Vzz_1e21_V_per_m2": -5.74, "asymmetry": 0.0, "isotope": "55Mn", "quadrupole_coupling_size_MHz": 45.8, "highest_NQR_line_MHz": 13.7}, "Br1": {"Vzz_1e21_V_per_m2": 23.7, "asymmetry": 0.0, "isotope": "79Br", "quadrupole_coupling_size_MHz": 177, "highest_NQR_line_MHz": 88.5}, "Br2": {"Vzz_1e21_V_per_m2": 23.9, "asymmetry": 0.0, "isotope": "79Br", "quadrupole_coupling_size_MHz": 178, "highest_NQR_line_MHz": 89.2}, "Br3": {"Vzz_1e21_V_per_m2": 35.8, "asymmetry": 0.07, "isotope": "79Br", "quadrupole_coupling_size_MHz": 267, "highest_NQR_line_MHz": 134}}}, "ground_state": {"method": "r²SCAN+U+rVV10", "program": "dft", "energy_above_hull_meV_per_atom": 21, "magnetic_order": "ferrimagnetic"}, "notes_on_the_results": {"notes": ["By Löwdin's projections, Cu's d orbitals hold 9.57 electrons, and dxy + dx²−y² − (dxz + dyz)/2 − dz² is −0.36, with z along the axis of Vzz. These counts move charge from anions to cations, so they compare only between sites with like neighbours, and to about 0.03 electron. A positive imbalance makes Vzz more positive, but uneven p orbitals, which aren't counted, often outweigh it.", "The remaining notes are on the crystal's structure and ground state.", "The crystal's structure is within 0.1 Å of space group I4/mmm.", "The crystal's relaxation began in space group I4/mmm with 10 atoms in the primitive cell, and didn't keep that symmetry.", "The gap depends on the magnetic order: on the k-points of the final runs in r²SCAN+U+rVV10, an order with opposed spins at +9.1 meV per Mn has a gap about 0.5 eV wider than the given order's.", "The electrons with a U may settle in several states, and this is the lowest that a search found in this cell.", "The crystal has moments on Cu, which has no U, and in our tests on such compounds so narrow a gap in r²SCAN+U+rVV10 was typically a seventh of HSE06's."]}, "run_times": {"this_property": ["r²SCAN+U+rVV10 single point with electric field gradients (40 atoms, 96 k-points, spin-polarised): 5.8 min on 16 vCPUs (Intel Xeon).", "r²SCAN+U+rVV10 single point (40 atoms, 96 k-points, spin-polarised): 15 min on 16 vCPUs (Intel Xeon).", "Together these used 5.5 vCPU-hours."]}}